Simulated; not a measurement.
{"formula": "Mg2CoIrGe2", "space_group": "Ibam", "property": "relaxed structure and formation energy", "method": {"name": "r²SCAN", "program": "dft", "known_error": "On magnetic metals in our tests, it missed measured formation enthalpies by 0.08 eV per atom and volumes by 2% on average. Its competing phases and elements may have used any of our builds. Put on one zero, their energies agreed within 0.13 meV per atom in nine of ten, but about one magnetic run in fifty ended in another state."}, "notes": ["A learned potential took the relaxation's first steps, and DFT finished it. No distortion of lower symmetry was looked for, except any that an order of spins or orbitals brings, so the crystal may be unstable against one.", "The values with spin–orbit coupling rest on a further run, with no atom moved and the spins started along c. All the others leave it out.", "The hull is built from a list of measured and predicted phases of these elements, in the same method. Most of those were relaxed by a learned potential and then loosely by DFT, which in a few left the potential's cell as it was.", "In our tests the cohesive energies of 22 transition metals missed by 0.4 eV per atom on average, and a compound carries its elements' errors in proportion.", "The states at the Fermi level are averaged over about 0.1 eV.", "Our list of phases has no other structure of this formula, so none was compared.", "r²SCAN puts the magnetic metals Cr, Fe and Co too low in energy beside many of their compounds, so one that has been made can seem unstable, most of all where that element is among its competing phases. In our tests, the formation energies of CoSb, Co₂P, Zr₂Co, HfCo₂, FeGe, FeSi and Cr₃Si lay about 0.1 to 0.2 eV per atom above measured ones, but those of Pt's alloys with Cr or Fe (CrPt₃, FePt, FePt₃ and Fe₃Pt) lay about as far below.", "r²SCAN can give a metal moments that are too large, or that the real one lacks, and can choose the wrong order."], "caution": "Some of these results are doubtful; see the notes after them.", "values": {"formation_energy_eV_per_atom": -0.341, "energy_above_hull_meV_per_atom": 46, "cohesive_energy_eV_per_atom": 4.18, "band_gap_eV": 0.0, "states_at_fermi_level_per_eV_per_atom": 0.43, "unenhanced_sommerfeld_coefficient_mJ_per_K2_per_mol_of_atoms": 1.02, "density_g_per_cm3": 7.55, "volume_Å3_per_atom": 16.31, "magnetic_order": "antiferromagnetic", "kind_of_order_is_decided_in_this_method": false, "net_moment_μB_per_formula_unit": 0.0, "formation_energy_with_spin_orbit_eV_per_atom": -0.333, "band_gap_with_spin_orbit_eV": 0.0, "states_at_fermi_level_with_spin_orbit_per_eV_per_atom": 0.44, "dimensions_of_bonding": 3, "is_polar": false, "nearest_neighbours_Å": {"Co–Ge": 2.39, "Ir–Ge": 2.51, "Mg–Ge": 2.76}, "neighbours": {"Mg": "5 Ge at 2.76 to 2.95 Å, 2 Ir at 2.76 Å and 2 Co at 2.78 Å [1 more Ge at 3.31 Å]", "Co": "4 Ge at 2.39 Å, 4 Mg at 2.78 Å, 2 Ir at 2.82 Å and 2 Co at 2.87 Å", "Ir": "4 Ge at 2.51 Å, 4 Mg at 2.76 Å, 2 Co at 2.82 Å and 2 Ir at 2.87 Å", "Ge": "2 Co at 2.39 Å, 2 Ir at 2.51 Å and 5 Mg at 2.76 to 2.95 Å [1 more Mg at 3.31 Å]"}, "shortest_distances_of_other_pairs_Å": {"Mg–Mg": 3.6, "Ge–Ge": 3.82}, "lowest_mixture_of_other_formulas": [{"formula": "Mg2IrGe", "space_group": "P6_3/mmc", "share_of_atoms": 0.667, "formation_energy_eV_per_atom": -0.527, "structure_is_from": "OQMD"}, {"formula": "CoGe", "space_group": "Pnma", "share_of_atoms": 0.333, "formation_energy_eV_per_atom": -0.104, "structure_is_by_analogy": true}], "energy_above_that_mixture_meV_per_atom": 46}, "structure": {"cell": {"a": 5.635, "b": 12.123, "c": 5.731}, "sites": [["Mg", "8j", 0.2465, 0.3425, 0], ["Co", "4a", 0, 0, 0.25], ["Ir", "4b", 0.5, 0, 0.25], ["Ge", "8j", 0.2309, 0.1152, 0]], "relaxed_in": "r²SCAN", "before_relaxation": {"source": "a calculated one from the Alexandria database", "space_group": "Ibam", "cell": {"a": 5.668, "b": 12.286, "c": 5.745}, "sites": [["Mg", "8j", 0.2458, 0.3415, 0], ["Co", "4a", 0, 0, 0.25], ["Ir", "4b", 0.5, 0, 0.25], ["Ge", "8j", 0.2314, 0.1165, 0]]}}, "notes_on_the_results": {"notes": ["The formation energy is relative to hcp Mg, ferromagnetic fcc Co (lower in r²SCAN than its usual form), fcc Ir and diamond Ge.", "The magnetic order is undecided, since the lowest states are too close to rank with confidence."]}, "run_times": {"relaxation_and_ground_state": ["The learned potential PET-OMat, first guess at the structure, which DFT may not use (12 atoms): 7 s on 4 vCPUs (AMD EPYC).", "r²SCAN single point, 2 runs (12 atoms): 15 s (245 k-points, light settings) and 16 s (48 k-points, spin-polarised) on 4 vCPUs (AMD EPYC).", "r²SCAN single point, 13 runs (spin-polarised): from 10 s (12 atoms, 256 k-points, light settings) to 95 s (24 atoms, 128 k-points, light settings) on 16 vCPUs (AMD EPYC), summing to 8.9 min.", "r²SCAN relaxation, 3 runs (spin-polarised): from 17 s (12 atoms, 200 k-points, 5 steps) to 98 s (24 atoms, 98 k-points, 6 steps) on 16 vCPUs (AMD EPYC), summing to 3.3 min.", "r²SCAN single point with band energies (24 atoms, 240 k-points, bands at 182 k-points, spin-polarised): 1.9 min on 16 vCPUs (AMD EPYC).", "r²SCAN single point with density of states (24 atoms, 64 k-points, 512-point k-mesh for the density of states, spin-polarised): 55 s on 16 vCPUs (AMD EPYC).", "r²SCAN+SOC single point with density of states (24 atoms, 64 k-points, 512-point k-mesh for the density of states): 3.7 min on 16 vCPUs (AMD EPYC).", "Together these used 5.0 vCPU-hours."]}}